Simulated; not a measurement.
{"material": "amorphous Zn₄₈Sn₃₅Ga₁₇ oxide", "nominal_atomic_percent": {"Ga": 6.98, "O": 58.93, "Sn": 14.37, "Zn": 19.71}, "how_its_cells_were_made": "The learned potential PET-MAD-S 1.6 cooled 6 melts of about 100 atoms (starting temperature 3300 to 3700 K) at 73 to 82 K/ps, with its pressure corrected to DFT's, to 45% of their starting temperature, and then to 300 K in a few ps. VASP, in r²SCAN+rVV10 without spin, then relaxed each glass's atoms and volume at 0 K. Springs kept the hot anions from pairing. So fast a quench leaves more disorder than a real glass has, and the composition may really crystallise or unmix.", "cell": "Number 5 of 6. One cell's values scatter about the glass's.", "atoms_in_the_cell": {"Ga": 6, "O": 59, "Sn": 15, "Zn": 20}, "structure": {"method": "A learned potential's quench, last relaxed in r²SCAN+rVV10 by our DFT code.", "cubic_cell_side_angstrom": 10.7, "positions_angstrom": {"Ga": [[1.31, 2.41, 7.95], [9.22, 1.53, 6.59], [4.52, 0.52, 6.05], [10.32, 9.68, 2.66], [5.74, 5.75, 5.31], [8.26, 3.23, 4.52]], "O": [[9.71, 0.69, 1.87], [6.26, 2.37, 10.03], [8.5, 10.15, 6.76], [7.59, 7.97, 8.09], [10.29, 6.33, 7.79], [8.74, 9.32, 3.67], [1.79, 7.61, 0.59], [1.06, 10.67, 0.34], [2.15, 3.18, 4.02], [1.89, 5.65, 2.52], [3.24, 7.73, 4.09], [5.77, 10.47, 4.76], [9.4, 1.15, 9.37], [7.16, 2.55, 3.13], [9.9, 8.63, 1.09], [6.19, 7.1, 4.16], [7.1, 4.44, 5.35], [7.0, 8.23, 1.48], [0.48, 5.74, 5.07], [1.88, 3.9, 7.02], [2.81, 1.46, 6.16], [8.78, 2.85, 0.56], [4.39, 0.36, 10.52], [7.58, 1.91, 7.46], [6.31, 0.35, 1.93], [2.52, 6.95, 6.58], [9.9, 8.82, 9.09], [5.69, 5.35, 9.81], [4.17, 9.0, 1.96], [8.78, 1.33, 4.78], [3.79, 3.38, 10.23], [3.23, 9.75, 5.84], [2.42, 8.91, 9.05], [0.52, 8.94, 6.12], [0.44, 3.25, 9.4], [4.36, 6.03, 1.67], [0.74, 8.2, 3.17], [7.93, 6.61, 10.34], [9.68, 3.63, 3.2], [7.15, 10.03, 10.04], [4.61, 3.28, 7.55], [9.13, 6.27, 2.7], [4.41, 2.97, 2.24], [10.35, 5.28, 0.52], [9.48, 3.4, 6.01], [5.09, 2.24, 5.25], [6.84, 4.84, 1.53], [1.25, 2.7, 1.3], [5.05, 7.95, 10.28], [0.29, 1.15, 6.94], [8.8, 7.11, 5.66], [3.61, 0.62, 3.42], [4.17, 4.94, 4.81], [5.23, 0.38, 7.75], [8.3, 4.49, 8.64], [2.54, 1.36, 8.78], [0.69, 0.25, 3.84], [2.49, 5.61, 9.34], [5.6, 5.92, 7.15]], "Sn": [[6.05, 6.55, 0.75], [5.4, 1.55, 3.32], [3.3, 3.36, 5.69], [8.81, 4.61, 1.59], [1.45, 7.43, 4.95], [2.95, 7.4, 2.16], [7.03, 6.11, 8.51], [8.41, 8.55, 10.46], [5.55, 9.68, 0.66], [8.06, 7.48, 3.8], [9.44, 8.32, 7.19], [4.49, 1.82, 9.09], [10.67, 1.62, 0.18], [8.06, 2.6, 9.31], [1.45, 0.07, 5.65]], "Zn": [[9.64, 5.29, 6.19], [3.6, 4.62, 2.93], [4.15, 4.81, 8.72], [6.32, 3.14, 6.59], [10.31, 1.78, 3.44], [0.71, 8.9, 10.26], [0.77, 4.5, 3.66], [2.96, 8.59, 7.34], [2.55, 1.89, 2.47], [10.09, 5.14, 9.33], [3.21, 7.32, 9.89], [1.97, 4.03, 10.62], [7.01, 10.29, 8.07], [1.51, 5.73, 7.62], [4.25, 9.44, 3.88], [7.69, 10.41, 4.91], [2.64, 10.56, 10.03], [7.9, 1.36, 1.73], [0.17, 6.84, 1.66], [5.41, 3.61, 0.68]]}}, "density": {"method": "The volume that VASP's r²SCAN+rVV10 gave after the learned potential's quench.", "known_error": "It was 4% from the measured density (root mean square) in 45 oxide glasses and dense films.", "g_per_cm3": 6.03}, "thermal_conductivity": {"method": "Calculated by the harmonic theory of Allen and Feldman, in r²SCAN+rVV10 without spin, by our plane-wave PAW DFT code. That relaxed the cell's atoms again at its volume, to 0.003 eV/Å, and found its force constants by perturbation theory, at 500 eV and Γ. They were interpolated to 4×4×4 wavevectors, with the long-ranged forces of the Born charges. A mode's diffusivity sums its couplings to the others by the heat flux, and we gave that sum's delta function a Gaussian's standard deviation of 1 meV, which is four spacings of the lower half of the modes. The modes have Bose–Einstein statistics, and the structure is frozen at every temperature. Anharmonicity, the long free paths of sound waves, any electrons' heat and a film's interfaces are left out.", "known_error": "It usually reads low, and it failed its check on films. For about 55 bulk oxide glasses at room temperature, it gave a median 0.8 of the measured value, and 0.65 to 1.1 for eight in ten. About a quarter of those were measured as diffusivities, which we multiplied by our own heat capacities. For 19 oxide and nitride films the median was 0.8 too, but that range was 0.5 to 1.6, and it predicted the changes between one laboratory's films no better than assuming none. In–Zn and In–Ga–Zn oxides read 0.45 to 0.75, and no oxide of Hf or Zr could be checked. Other temperatures are nearly unchecked, and the cold values can be much lower still, as Si₃N₄'s was at 100 K.", "cautions": ["Some of these results are doubtful; see the notes after them."], "at_300_k_w_per_m_k": 0.769, "along_x_y_and_z_at_300_k_w_per_m_k": [0.763, 0.762, 0.782], "by_temperature_w_per_m_k": {"100 K": 0.435, "150 K": 0.568, "200 K": 0.66, "250 K": 0.724, "300 K": 0.769, "400 K": 0.825, "500 K": 0.855, "600 K": 0.873}, "notes_on_the_results": {"cautions": ["In this cell, some interpolated modes away from Γ are imaginary, and are left out."]}}, "dielectric_response": {"method": "Perturbation theory in r²SCAN+rVV10 by our DFT code, on a shifted 2×2×2 mesh, with the ions' part from the harmonic modes at Γ. One soft mode can dominate that part in a cell.", "known_error": "These weren't themselves checked against measurements. In 356 oxide cells both constants were a median 2% above those of a method in VASP, whose static constant erred by about 25% against measured oxides. That one was 1.6 to 1.8 times too high for five of nine films with much La or Zr, and only 0.4 to 0.6 of the four highest measured constants, those of Nb₂O₅, SrTa₂O₆, LaLuO₃ and a bismuth borate.", "electronic_dielectric_constant": 4.16, "static_dielectric_constant": 17.0, "mean_born_charges_e": {"Ga": 3.07, "O": -2.04, "Sn": 3.92, "Zn": 2.17}}, "run_times": ["r²SCAN+rVV10 relaxation, perturbation theory with a field and Allen–Feldman sums in our DFT code (100 atoms): 614 s on 16 vCPUs (AMD EPYC)."]}